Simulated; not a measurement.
{"formula": "K3NaP2O6F2", "space_group": "P-3m1", "property": "Seebeck coefficient against doping and temperature", "of": {"carriers": "electrons"}, "method": {"name": "Boltzmann equation at a constant relaxation time, on r²SCAN's bands with spin–orbit coupling", "program": "The DFT code and BoltzTraP2 26.3.1", "known_error": "In our only tests with gaps over 1 eV in r²SCAN, on three oxides and TiCoSb, whose gaps reach 2.2 eV, it fell short of all 14 measured coefficients, typically by a third."}, "notes": ["BoltzTraP2 interpolated the bands from 61 k-points that symmetry leaves distinct, and misses further points near the edges by about 1 meV.", "Each mass is that of one parabolic band with as many electrons and the same conductivity or Seebeck coefficient.", "The values without an axis are for grains of all orientations side by side.", "While one sign of carrier conducts, the coefficient depends on how the relaxation time changes with energy, and not on its length. The second set of values has scattering in proportion to the density of states, which in doped crystals missed measurements by more, nearly always falling short, and sometimes had the wrong sign.", "The highest power factor is sought among the dopings of 10¹⁷ to 10²¹ per cm³ that give the coefficient the carriers' own sign, and leave the Fermi level within 0.5 eV of the gap.", "Doping only moves the Fermi level in the static crystal's bands, which is crude at 10²¹ per cm³. Phonon drag and polarons are left out, and whether the crystal can be so doped or so heated isn't calculated.", "The remaining notes are on the crystal's structure and ground state.", "The gap in r²SCAN is typically 20 to 30% too narrow, by our tests."], "caution": "Some of these results are doubtful; see the notes after them.", "structure": {"cell": {"a": 5.73, "c": 7.351}, "sites": [["K", "1a", 0, 0, 0], ["K", "2d", "1/3", "2/3", 0.3317], ["Na", "1b", 0, 0, 0.5], ["P", "2d", "1/3", "2/3", 0.7554], ["O", "6i", 0.1857, 0.8143, 0.7062], ["F", "2d", "1/3", "2/3", 0.9771]], "relaxed_in": "r²SCAN", "starting_structure": "a measured one from the Crystallography Open Database"}, "values": {"net_doping_per_cm3": [1e+18, 1e+19, 1e+20, 1e+21], "seebeck_coefficient_microvolt_per_K": {"300 K": [-412, -220, -72, null], "600 K": [-502, -306, -130, null], "900 K": [-555, -358, -173, null]}, "seebeck_coefficient_with_scattering_by_density_of_states_microvolt_per_K": {"300 K": [-363, -177, -48, null], "600 K": [-454, -260, -94, null], "900 K": [-507, -311, -132, null]}, "seebeck_coefficient_by_axis_microvolt_per_K": {"a": {"300 K": [-412, -220, -72, null], "600 K": [-502, -306, -130, null], "900 K": [-555, -358, -173, null]}, "c": {"300 K": [-412, -220, -72, null], "600 K": [-502, -306, -130, null], "900 K": [-555, -358, -173, null]}}, "conductivity_over_relaxation_time_1e18_per_ohm_m_s": {"300 K": [0.053, 0.52, 5.1, null], "600 K": [0.052, 0.52, 5.1, null], "900 K": [0.051, 0.51, 5.0, null]}, "conductivity_over_relaxation_time_by_axis_1e18_per_ohm_m_s": {"a": {"300 K": [0.049, 0.49, 4.8, null], "600 K": [0.048, 0.48, 4.7, null], "900 K": [0.048, 0.47, 4.7, null]}, "c": {"300 K": [0.059, 0.59, 5.7, null], "600 K": [0.058, 0.58, 5.7, null], "900 K": [0.057, 0.57, 5.6, null]}}, "fermi_level_above_the_conduction_band_bottom_eV": {"300 K": [-0.06, 0.01, 0.14, null], "600 K": [-0.17, -0.05, 0.13, null], "900 K": [-0.31, -0.12, 0.1, null]}, "conductivity_mass_in_electron_masses": {"300 K": [0.54, 0.54, 0.55, null], "600 K": [0.55, 0.55, 0.56, null], "900 K": [0.56, 0.56, 0.57, null]}, "seebeck_mass_in_electron_masses": {"300 K": [0.53, 0.53, 0.54, null], "600 K": [0.53, 0.53, 0.54, null], "900 K": [0.54, 0.54, 0.54, null]}, "highest_power_factor_over_relaxation_time_1e10_W_per_m_K2_s": {"300 K": 3.1, "600 K": 8.5, "900 K": 16}, "doping_at_that_power_factor_per_cm3": {"300 K": 4e+19, "600 K": 1e+20, "900 K": 2e+20}, "seebeck_coefficient_at_that_power_factor_microvolt_per_K": {"300 K": -129, "600 K": -130, "900 K": -133}, "gap_of_these_bands_eV": 5.44}, "ground_state": {"method": "r²SCAN", "program": "dft", "energy_above_hull_meV_per_atom": 0, "magnetic_order": "none"}, "notes_on_the_results": {"notes": ["The bands have a gap of 5.44 eV, against a gap of 5.44 eV without spin–orbit coupling.", "Within 0.3 eV of their bottom, the conduction bands have minima at Γ (one valley).", "A null Seebeck coefficient at one doping is where the Fermi level would lie over 0.5 eV beyond the gap, which wasn't calculated."]}, "run_times": {"this_property": ["r²SCAN+SOC single point with band energies, 3 runs (14 atoms, 48 k-points): from 6 s (bands at 12 k-points) to 9 s (bands at 31 k-points) on 16 vCPUs (AMD EPYC), summing to 23 s.", "BoltzTraP2, band interpolation and Boltzmann transport (14 atoms, 7 bands, 61 irreducible k-points): 6 s on 4 vCPUs (AMD EPYC).", "BoltzTraP2, band interpolation and search for valleys (14 atoms, 7 bands, 61 irreducible k-points): 3 s on 4 vCPUs (AMD EPYC).", "Together these used 6.7 vCPU-minutes."]}}